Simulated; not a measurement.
{"formula": "BaHgGeSe4", "space_group": "Ama2", "property": "electric field gradients and quadrupole couplings", "method": {"name": "r²SCAN+rVV10", "program": "dft", "known_error": "These runs use's own PAW data, which differ from the ground state's."}, "notes": ["The gradients are for atoms at rest. Vzz is the tensor's principal value of largest size. A coupling is the size of eQVzz/h, for the isotope's tabulated quadrupole moment Q (Stone, IAEA, INDC(NDS)-0833, 2021). A site's number counts its element's sites in the structure's order.", "Spin–orbit coupling is left out, which can move the gradients at and beside Hg. In our tests it moved some heavy elements' by next to nothing, and Bi's in Bi₂Se₃ by over half.", "We haven't compared a gradient at Hg with measurement, so the known error doesn't cover it.", "The remaining notes are on the crystal's structure and ground state.", "The gap in r²SCAN+rVV10 is typically 20 to 30% too narrow, by our tests."], "caution": "Some of these results are doubtful; see the notes after them.", "values": {"sites": {"Ba": {"Vzz_1e21_V_per_m2": 5.36, "asymmetry": 0.74, "isotope": "137Ba", "quadrupole_coupling_size_MHz": 30.6, "highest_NQR_line_MHz": 16.6}, "Hg": {"Vzz_1e21_V_per_m2": -23.4, "asymmetry": 0.59, "Vzz_axis": "towards a neighbouring Se", "isotope": "201Hg", "quadrupole_coupling_size_MHz": 219, "highest_NQR_line_MHz": 115}, "Ge": {"Vzz_1e21_V_per_m2": -2.8, "asymmetry": 0.57, "isotope": "73Ge", "quadrupole_coupling_size_MHz": 13.2, "highest_NQR_line_MHz": 2.15}, "Se1": {"Vzz_1e21_V_per_m2": -31.5, "asymmetry": 0.68}, "Se2": {"Vzz_1e21_V_per_m2": 33.4, "asymmetry": 0.42}, "Se3": {"Vzz_1e21_V_per_m2": 28.2, "asymmetry": 0.95}}}, "structure": {"cell": {"a": 11.247, "b": 11.048, "c": 6.732}, "sites": [["Ba", "4a", 0, 0, 0], ["Hg", "4b", 0.25, 0.1703, 0.4333], ["Ge", "4b", 0.25, 0.2837, 0.9789], ["Se", "4b", 0.25, 0.0985, 0.7939], ["Se", "4b", 0.25, 0.4383, 0.745], ["Se", "8c", 0.0826, 0.2721, 0.1927]], "relaxed_in": "r²SCAN+rVV10", "starting_structure": "a measured one from the Crystallography Open Database"}, "ground_state": {"method": "r²SCAN+rVV10", "program": "dft", "energy_above_hull_meV_per_atom": 0, "magnetic_order": "none"}, "notes_on_the_results": {"notes": ["Where the asymmetry is near 1, Vzz's sign and axis say little."]}, "run_times": {"this_property": ["r²SCAN+rVV10 single point with electric field gradients (14 atoms, 108 k-points): 37 s on 4 vCPUs (Intel Xeon)."]}}